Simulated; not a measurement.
{"formula": "PbMgNiO4", "space_group": "Imma", "property": "refractive index and optical absorption", "method": {"name": "r²SCAN+U by independent particles, moved to HSE06's gap, without excitons, local fields, phonons or spin–orbit coupling", "program": "dft", "known_error": "We have no test on magnets, and in our tests on 54 other crystals with direct gaps over 1.2 eV, it missed the refractive index measured below the gap by 3% on average."}, "notes": ["In a magnet one shift for all transitions is crude, and those within an ion's own shell, which colour many such crystals, are missing. If p, d or f levels of Pb form a band edge, spin–orbit coupling mixes them, which can brighten a weak or forbidden transition, though not one that parity forbids, and can shrink the spread between polarisations.", "The onsets share the error of HSE06's gap. In our tests on 44 magnetic insulators of 3d metals, HSE06 missed the measured gap, mostly an edge of absorption, by 0.7 eV on average, and was usually too wide.", "The remaining notes are on the crystal's structure and ground state.", "In our tests on oxides of divalent Mn or Ni, the gap in r²SCAN with a U was mostly too narrow, by up to 1.8 eV.", "r²SCAN+U can choose the wrong magnetic order, or give one to a crystal that really has none."], "caution": "Some of these results are doubtful; see the notes after them.", "structure": {"cell": {"a": 6.146, "b": 6.424, "c": 8.651}, "sites": [["Pb", "4a", 0, 0, 0], ["Mg", "4e", 0, 0.25, 0.6319], ["Ni", "4c", 0.25, 0.25, 0.25], ["O", "8h", 0, 0.0203, 0.2453], ["O", "8i", 0.244, 0.25, 0.0087]], "relaxed_in": "r²SCAN+U (U = 2.4 eV on Ni)", "starting_structure": "a calculated one from the Alexandria database"}, "values": {"refractive_index_at_long_wavelengths": 2.04, "electronic_permittivity": 4.16, "refractive_index_at_589_nm": 2.11, "refractive_index_at_589_nm_by_polarisation": {"along a": 2.06, "along b": 2.1, "along c": 2.17}, "birefringence_at_long_wavelengths": 0.1, "birefringence_at_589_nm": 0.11, "abbe_number": null, "onset_of_direct_absorption_at_1_per_μm_eV": 3.15, "onset_above_band_gap_eV": 1.19, "onset_of_direct_absorption_at_10_per_μm_eV": 3.9, "direct_absorption_at_589_nm_per_μm": 0.013, "efficiency_of_an_ideal_solar_cell_0.5_μm_thick_by_direct_absorption_percent": 3.0}, "ground_state": {"method": "r²SCAN+U", "program": "dft", "energy_above_hull_meV_per_atom": 40, "magnetic_order": "antiferromagnetic"}, "notes_on_the_results": {"notes": ["Every transition is moved up by 0.95 eV, which makes the least direct gap 1.95 eV, as in HSE06. That is also its band gap.", "The transition across r²SCAN+U's least direct gap is forbidden or nearly so: its Kane energy 2|p|²/m is under 0.01 eV. The first transition at that point whose mean Kane energy is 1 eV or more lies 1.61 eV higher.", "Direct absorption that is under 1 per μm, but can still matter in a thick piece, begins at the least direct gap of 1.95 eV.", "Some polarisation reaches 1 per μm at 3.07 eV, and at 3.45 eV all of them do, a spread of 0.38 eV. By axis, it is first reached at 3.07 eV along a, 3.33 eV along b and 3.45 eV along c.", "Up to 9 eV, the mean ε₂, smoothed by 0.1 eV, has peaks of 3.6 at 6.0 eV, 3.6 at 6.9 eV and 3.6 at 8.1 eV.", "Light of 589 nm lies above the direct gap, so the index there is the real part of a complex one, which we haven't tested and which can change fast with the wavelength. The mean index rises by 0.0625 from 656 to 486 nm, for an Abbe number of 17.8, which doesn't count, since the crystal absorbs at or near those wavelengths.", "Sunlight (AM1.5G) offers 15.7 mA/cm² above the band gap of 1.95 eV, of which a film 500 nm thick on a mirror, with no reflection at its front, absorbs 2.0. With only the radiative loss of a perfect absorber with that gap, a film's efficiency would be 3.0%."]}, "run_times": {"this_property": ["HSE06 single point with band energies (28 atoms, 24 k-points, bands at 3 k-points, spin-polarised): 34 s on 16 vCPUs (AMD EPYC).", "r²SCAN+U single point with independent-particle optics (28 atoms, 108 k-points, 229 bands, k·p interpolation between the k-points, spin-polarised): 2.0 min on 16 vCPUs (Intel Xeon).", "r²SCAN+U single point with independent-particle optics (28 atoms, 108 k-points, 1 k-point for the optics, 56 empty bands, spin-polarised): 78 s on 16 vCPUs (Intel Xeon).", "Together these used 62 vCPU-minutes."]}}